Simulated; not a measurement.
{"formula": "Y2Cu12Al5", "space_group": "R-3m", "property": "orbital make-up of the electronic states", "method": {"name": "r²SCAN, with Löwdin's projections of the states", "program": "our DFT code", "known_error": "In our tests on 61 crystals, our DFT code and VASP agreed within 0.05 eV on a centre and 1 point on a share nine times in ten, but another choice of orbitals often changes a share by 10 to 60% of itself, and typically moves a centre by 0.1 eV, or by 0.3 for an early metal's d and 0.7 for a metal's p."}, "notes": ["Our DFT code projects the states on free atoms' orbitals, made orthogonal by Löwdin's method, and our own script averages over energy, so counts and shares are approximate.", "A shell's centre is the mean energy of the middle 80% of its filled states, over all its element's atoms, and its marks are the means around their 10% and 90% points. Its count includes its share of the bonds, so a formally empty shell has one too.", "Energies are from the Fermi level, and states are counted down to −12 eV, or −17 for Y 4d and Al 3p. A shell may have gaps between its marks, so its centre is a mean and needn't be a level. Weight in a distant band can pull a mark far out, and the centre too.", "Densities of states are of both spins, and are converged to about 5%, except beside narrow peaks and in dips. Those at the Fermi level are averaged over about 0.1 eV, so beside a steep edge they take in its tail.", "The rest of the states lies in shells that aren't named, such as most elements' outer s, or in no orbital, as between the atoms. Most metals' empty p shells aren't projected on, so their neighbours' counts and shares take in part of that weight.", "The d shell of Y is wide enough to take in part of the neighbours' states, so its weight in the filled states and at the Fermi level can be too high."], "structure": {"cell": {"a": 8.603, "c": 12.672}, "sites": [["Y", "6c", 0, 0, 0.3483], ["Cu", "18f", 0.294, 0, 0], ["Cu", "18h", 0.1665, 0.8335, 0.1808], ["Al", "6c", 0, 0, 0.099], ["Al", "9d", 0.5, 0, 0.5]], "relaxed_in": "r²SCAN", "starting_structure": "a calculated one from the Alexandria database"}, "values": {"filled_shells": {"Y 4d": {"electrons_per_atom": 2.2, "centre_eV": -2.27, "lower_mark_eV": -5.5, "upper_mark_eV": -0.2}, "Cu 3d": {"electrons_per_atom": 9.7, "centre_eV": -3.27, "lower_mark_eV": -4.4, "upper_mark_eV": -2.2}, "Al 3p": {"electrons_per_atom": 2.7, "centre_eV": -3.88, "lower_mark_eV": -7.6, "upper_mark_eV": -0.6}}, "states_at_the_fermi_level_per_eV_per_atom": 0.44, "mean_states_per_eV_per_atom_in_ranges_from_the_fermi_level": {"−1.5 to 0 eV": 0.43, "−0.3 to 0 eV": 0.42, "0 to 0.3 eV": 0.38, "0 to 1.5 eV": 0.3}, "shares_at_the_fermi_level_percent": {"Y 4d": 31, "Al 3p": 21, "Cu 3d": 16, "the rest": 32}, "states_at_the_fermi_level_per_eV_per_atom_of_its_element": {"Y 4d": 1.31, "Cu 3d": 0.11, "Al 3p": 0.35}}, "ground_state": {"method": "r²SCAN", "program": "our DFT code", "energy_above_hull_meV_per_atom": 49, "magnetic_order": "none"}, "notes_on_the_results": {"notes": ["Within 1.5 eV of the Fermi level the density of states, per eV and atom and averaged over about 0.1 eV, is highest (0.50) at −1.05 eV. Within 1.5 eV of the Fermi level it is lowest (0.19) at +1.35 eV."]}, "run_times": {"this_property": ["Our DFT code, r²SCAN single point with density of states (19 atoms, 6×6×6 k-mesh, 10×10×10 k-mesh for the density of states): 31 s on 16 vCPUs (AMD EPYC)."]}}